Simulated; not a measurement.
{"formula": "UHTeI", "space_group": "R3m", "property": "band gap", "method": {"name": "HSE06, without phonons or spin–orbit coupling", "program": "dft", "known_error": "We have no test on such magnets, and in our tests on four magnetic dioxides of actinides HSE06 missed the measured gap by 0.3 eV on average."}, "notes": ["Whether the gap is direct is judged in the zone of the magnetic cell, which is twice as large as the crystal's primitive cell and folds its bands.", "HSE06 with spin–orbit coupling isn't set up here for magnets.", "Spin–orbit coupling, which is left out, splits a partly filled f shell, and may change this gap markedly.", "The remaining notes are on the crystal's structure and ground state.", "A partly filled 5f shell has several states in r²SCAN, and a calculation can end in one that is up to 0.1 eV per atom above the lowest, with another gap and another ranking of the magnetic orders. In our tests, r²SCAN's volumes for metals with moments on uranium ran from 4% too small to 7% too large.", "DFT can miss strong correlation in the 5f bands of uranium, so the real states at the Fermi level may be quite different.", "r²SCAN+rVV10 can give a metal moments that are too large, or that the real one lacks, and can choose the wrong order."], "caution": "Some of these results are doubtful; see the notes after them.", "values": {"band_gap_eV": 1.72, "gap_type": "indirect", "least_direct_gap_eV": 1.9, "band_gap_with_spin_orbit_eV": null}, "structure": {"cell": {"a": 3.982, "c": 22.753}, "sites": [["U", "3a", 0, 0, 0], ["H", "3a", 0, 0, 0.3299], ["Te", "3a", 0, 0, 0.7556], ["I", "3a", 0, 0, 0.5709]], "relaxed_in": "r²SCAN+rVV10", "starting_structure": "a calculated one from the Alexandria database"}, "ground_state": {"method": "r²SCAN+rVV10", "program": "dft", "energy_above_hull_meV_per_atom": 6, "band_gap_eV": 0.0, "band_gap_with_spin_orbit_eV": 0.0, "magnetic_order": "antiferromagnetic", "kind_of_order_is_decided_in_this_method": false}, "notes_on_the_results": {"notes": ["HSE06's state is the lower of two that were found with the d or f orbitals filled differently, by 72 meV per atom.", "The structure was relaxed as a metal's, since r²SCAN+rVV10 leaves it no gap.", "The remaining notes are on the crystal's structure and ground state.", "The ground state's moments on uranium are the spins alone, without the orbital moments that spin–orbit coupling brings. The real moments on uranium, and their order, may be quite different, and in many such metals they vanish.", "The magnetic order is undecided, since the lowest states are too close to rank with confidence.", "The ground state's bands, in r²SCAN+rVV10, touch or overlap only slightly, and that functional can close a real gap.", "Spin–orbit coupling takes the ground state's density of states at the Fermi level from 0.08 to 0.06 per eV per atom."]}, "run_times": {"this_property": ["HSE06 single point with band energies, 2 runs (8 atoms, 100 k-points, bands at 4 k-points, spin-polarised): 4.1 to 5.1 min each on 16 vCPUs (AMD EPYC).", "PBEsol+U single point, 3 runs (8 atoms, 16 k-points, spin-polarised): 7 to 17 s each on 4 vCPUs (AMD EPYC), summing to 34 s.", "PBEsol+U search for the lowest filling of the orbitals (8 atoms, 16 k-points, spin-polarised, light settings): 88 s on 4 vCPUs (AMD EPYC).", "Together these used 2.6 vCPU-hours."]}}